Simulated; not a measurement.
{"formula": "SeS2", "space_group": "C2", "property": "Pockels effect", "method": {"name": "r²SCAN perturbation theory for χ⁽²⁾, the Raman tensors and the Born charges, and r²SCAN+rVV10 finite displacements for the vibrations at Γ, in a clamped cell at 0 K and at low optical frequency", "program": "The DFT code, with our own scripts for combining those by Veithen, Gonze and Ghosez's formula", "known_error": "In our tests on three crystals whose gaps in r²SCAN are under 1.5 eV, CdSe's r was 0.9 times the measured one, GaAs's 1.4 times, and CuCl's had the wrong sign."}, "notes": ["r is in Voigt's notation, with x along a, y along b and z normal to both. Symmetry gives the entries that aren't listed, and all change sign in the inverted crystal.", "Each largest value is over all polarisations of the light and directions of the field. The field's sense, which isn't given, is the one that makes r positive, and its parts' signs follow that.", "A field E changes the refractive index n by −n³rE/2.", "The electrons' and the ions' parts are given for the six largest entries only.", "The remaining notes are on the crystal's structure and ground state.", "Another structure of this formula, one from Alexandria in space group P1, lies 19 meV per atom below the crystal.", "The gap in r²SCAN+rVV10 is typically 20 to 30% too narrow, by our tests."], "values": {"largest_r_pm_per_V": 5.04, "largest_n3r_pm_per_V": 49.5, "largest_n3r_over_the_permittivity_along_the_field_pm_per_V": 10.1, "of_the_largest_r": {"light_polarised": "at θ = 59° from z and φ = 51° from x", "field": "at θ = 31° from z and φ = 60° from x", "electrons_part_pm_per_V": 3.58, "ions_part_pm_per_V": 1.46, "clamped_permittivity_along_the_field": 6.46, "vibrations_that_give_most": [{"frequency_cm-1": 314, "part_pm_per_V": 1.18, "kinetic_energy": "64% on S and 36% on Se"}]}, "of_the_largest_n3r": {"light_polarised": "at θ = 38° from z and φ = 73° from x", "field": "at θ = 31° from z and φ = 48° from x", "refractive_index": 2.304, "r_pm_per_V": 4.05, "electrons_part_pm_per_V": 2.68, "ions_part_pm_per_V": 1.37, "vibrations_that_give_most": [{"frequency_cm-1": 314, "part_pm_per_V": 1.22, "kinetic_energy": "64% on S and 36% on Se"}]}, "of_the_largest_n3r_over_the_permittivity": {"light_polarised": "at θ = 36° from z and φ = 78° from x", "field": "at θ = 54° from z and φ = 29° from x", "refractive_index": 2.355, "r_pm_per_V": 3.42, "electrons_part_pm_per_V": 2.49, "ions_part_pm_per_V": 0.93, "clamped_permittivity_along_the_field": 4.4, "vibrations_that_give_most": [{"frequency_cm-1": 314, "part_pm_per_V": 0.83, "kinetic_energy": "64% on S and 36% on Se"}, {"frequency_cm-1": 387, "part_pm_per_V": -0.13, "kinetic_energy": "86% on S and 14% on Se"}]}, "r_pm_per_V": {"r63": -3.21, "r43": -2.97, "r52": -1.81, "r12": -1.67, "r41": -1.39, "r32": -1.12, "r22": -0.93, "r61": -0.48}, "electrons_parts_pm_per_V": {"r63": -2.47, "r43": -1.43, "r52": -1.65, "r12": -1.11, "r41": -1.31, "r32": -1.23}, "ions_parts_pm_per_V": {"r63": -0.74, "r43": -1.55, "r52": -0.16, "r12": -0.56, "r41": -0.08, "r32": 0.12}, "refractive_indices_for_light_polarised": {"at θ = 62° from z and φ = 0° from x": 2.002, "along b": 2.11, "at θ = 28° from z and φ = 180° from x": 3.063}}, "structure": {"cell": {"a": 5.325, "b": 7.829, "c": 4.545, "beta": 121.3}, "sites": [["Se", "2a", 0, 0, 0], ["S", "4c", 0.1609, 0.8219, 0.4402]], "relaxed_in": "r²SCAN+rVV10", "starting_structure": "a calculated one from the Alexandria database"}, "ground_state": {"method": "r²SCAN+rVV10", "program": "dft", "energy_above_hull_meV_per_atom": 65, "magnetic_order": "none"}, "notes_on_the_results": {"notes": ["The electrons' response keeps r²SCAN's own gap, which is about 1.7 eV on its k-mesh, though a mesh can miss the band edges. The cell is clamped, as above its acoustic resonances, so the part that a piezoelectric strain adds is left out."]}, "run_times": {"this_property": ["r²SCAN DFPT Raman tensors and χ⁽²⁾ with their ground state (3 atoms, 5×5×5 k-mesh, 10×10×10 k-mesh for the density and further k-points of its own for the field's response): 2.2 min on 16 vCPUs (AMD EPYC).", "r²SCAN+rVV10 finite-difference Γ-point phonons with their ground state (3 atoms, 180 k-points): 15 s on 16 vCPUs (AMD EPYC).", "r²SCAN DFPT permittivity and Born charges with their ground state (3 atoms, 180 k-points, 600-point k-mesh for the density and further k-points of its own for the field's response): 60 s on 4 vCPUs (AMD EPYC).", "Together these used 43 vCPU-minutes."]}}